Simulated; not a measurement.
{"film": "Mo", "face": "Mo(110)", "precursor": "MoCp2Cl2", "co_reactants": ["AlH3(N(CH3)3)"], "abbreviations": {"CpH": "cyclopentadiene, C5H6", "Cp": "cyclopentadienyl, C5H5"}, "about": "A calculated cycle of thermal atomic layer deposition (ALD), in growth on one face of the film itself, so it says nothing of nucleation on another material. Its values are calculated, and use a measurement only where they say so. The precursor and the process may never have been tried, and volatility wasn't calculated. * marks an adsorbed species, (g) a gas and (s) a solid. Formulas show which atoms are joined, and no multiple bonds.", "caveat": "In rev-vdW-DF2's tests of this slab with Cl, CO and an adatom, a finer k-mesh than the energies' moved an energy of adsorption by up to 0.03 eV (1.5%), a wider cell (where the site was the same) by 0.02 eV (0.8%), and more held layers by 0.02 eV (0.9%), where the percentages are of those energies' mean size. ", "series": ["Thermal ALD on Mo(110) with AlH3(N(CH3)3), in which the metal's precursor changes", "Thermal ALD on Mo(110) from MoCp2Cl2, in which the co-reactant changes", "Thermal ALD from MoCp2Cl2 and AlH3(N(CH3)3), in which the film or its face changes"], "conditions": "MoCp2Cl2 at 10 Pa for 2 s, then AlH3(N(CH3)3) at 100 Pa for 10 s, each followed by 5 s in vacuum.", "method": {"slab": "The slab was cut from the crystal at rev-vdW-DF2's lattice (a = 3.149 Å), and is 6.7 Å thick, with its lowest 50% of atoms held.", "dft": "Plane-wave PAW DFT in our DFT code. Each adsorbed fragment and each step was calculated alone on a slab about 11 to 14 Å wide. Learned potentials proposed poses and paths, and rev-vdW-DF2 gave the structures and the adsorbates' harmonic vibrations. r²SCAN+rVV10, optB88-vdW and RPBE are single points on those. optB88-vdW is close kin to rev-vdW-DF2, so their agreement shows little. RPBE has no dispersion, and can leave a molecule unbound on those structures, which acts as a false barrier to its landing, so its kinetics means little for bulky precursors.", "network": "The steps were listed by rule: the loss of each ligand, the scissions of small fragments, chosen transfers of H and of ligands, and the ways to volatile products. A step outside that list may be faster. A metal complex or silane that any of our cycles doses is taken only in the pose in which it lands, even where a step makes it on the face. Some have a form that is lower by 0.2 to about 2 eV, so such a step can be far too slow. A larger ligand breaks down only by the one or two routes that a rough search with the learned potential PET-MAD found easiest, and takes H in one order. That choice matters: for one Ru precursor, adding other cycles' carbon fragments cut the growth 7 to 600 times, and the precursor's own deposition thousands of times. The co-reactant by itself runs on all this cycle's steps, which depend on the precursor's ligands, so its own deposit, and whether growth counts as self-limited, can differ greatly between cycles on one face.", "rates": "Harmonic transition-state theory, on the adsorbates' own modes less a saddle's lowest, with those under 50 cm⁻¹ raised to that, and ideal gases with their full entropy. There's no tunnelling, and equivalent paths count once. Diffusion and a molecule's landing in its adsorbed state are assumed to have no barrier. An atom joins or leaves a solid, with no barrier, as a bare adatom. On a flat face a lone one usually lies well above the solid, so the last ligand may leave more easily at a real step or island. A metal atom can also do so with one of the face's O, as at a kink, and in a further run with one halogen. Either can give etching, which may or may not be real. Where DFT's layers of a compound film's own elements, or of Al or Zn, gather into islands, atoms also pass straight between those and the solids, which can speed etching as well as growth, though a step's values are a lone adatom's. Other atoms first have to leave theirs.", "simulation": "Our own mean-field rate equations, with 15 sites a nm² and nothing fitted to measurements, ran from the clean face for up to 100 cycles. Residues can go on building up for thousands, so even a growth that isn't marked as still changing may later fall, or stop. By-products never return, one with a metal, Si or B but no C or H leaves no faster than its vapour pressure in that functional allows (where it isn't also a reactant, and the calculated solids and 100 Pa of O2 can make it up; RPBE's is often many powers of ten above the others', and can give false etching), and the face keeps its structure. In a cycle, residues stay on top and block the face, and a solid that their chemical potentials favour is only noted. The precursor was also run by itself, on the steps that all its cycles on this face share, and once more with its metal's carbides, nitrides, oxides and phosphides free to grow and one atomic layer of the film within reach. Any carbon of its own can also become graphite, with no barrier, in a third such run, and in no other. In those three its own O, and its N except on a nitride, are crowded as its other fragments are. No other solid has a surface of its own, so the model can miss the growth of an oxide that ends a real window. The cycles ended sooner only where they repeated exactly, or were very slow to integrate. Any others are marked as still changing if their deposit varied by over 5% plus 0.005 atoms a nm² in the last 30, unless they swing. A swing's mean can depend on the time steps. Bare foreign adatoms that are under 1e-20 a site name no solid, unless the face also holds islands of them, or bare carbon chains.", "crowding": "A fragment's binding weakens as in DFT's layers of it, or of one with the same two or more atoms other than H, and steeply beyond the densest, which a small cell can make too sharp for a large ligand. Any other, and NH3, is raised by the layer's spreading pressure times its van der Waals footprint, and if it's volatile by at most its binding. Any attraction in DFT's layers is left out, unless single atoms gather into islands. A gas with a calculated vapour pressure counts as volatile above 1e-4 Pa, a sharp switch that can itself start or stop the growth. Only this cycle's own layers lend their curves, so another cycle on this face may crowd the same fragment differently. A molecule that may lie on top of the layer takes almost no room, so one that evaporates slowly can pile up past a layer. A metal complex's saddle is raised as its reactants are, and any other by the mean of its two sides. There are no hydrogen bonds between unlike species, so NH3 and H2O are hindered too much. In 5678 of our rev-vdW-DF2 calculations of a fragment or a saddle in a layer of another, made after this rule was chosen, the mean rise was 0.52 eV, and 0.80 eV by this rule, whose mean error was 0.50 eV (77% of the rises' mean size). 40% of those layers were of O, CO, Cl or F, and 75% on pure metals. A full layer can jam, since a step's products need their whole size in it, which can give a false lack of growth. Growth can be very sensitive to those sizes: making one residue 7% smaller cut one cycle's a hundredfold, and giving fragments that differ only in H their own sizes, in place of one, moved some onsets by over 200 K, in several functionals alike. The model also assumes that H crowds only H, that bare metal atoms crowd only each other, that a co-reactant's own O, N, halogen, Si, B, Al or Zn species crowd only each other (but for O beside a halide or oxide precursor), and that all the rest crowd each other. In DFT's layers those groups do crowd each other. The assumption stands in for a real layer's defects and for reactions on top of it, so the groups' amounts can add up to more than a real face holds. One further run has a single group. Where a layer was calculated in two cells, and its lone fragment binds more strongly in the wider one than in the narrower, that gain is left out, as is any smaller repulsion. Once off its Al, the alane's amine is crowded with the precursor's residues, on its own layer's curve, but is raised by at most its binding."}, "checks_against_measurements": ["This model missed our pass mark against published processes (70% of each outcome right, and temperatures within 50 K, better than guessing their median and 75% in order). So did an earlier version, whose cases guided its changes. It ran at its own doses, on flat faces, and is fitted to no case, but wasn't built blind to any. Growth counted, self-limited or not, at any temperature that the paper tried, unless one foreign solid stayed favoured. The figures are rev-vdW-DF2's. Its new cases are too few for a pass. Of 6 processes that grew the metal, it grew it in 3, but all of those are just old cases with one more dose. In 6 that grew an oxide or a nitride, it grew no metal, but nothing else either. For 7 precursors, its temperatures of decomposition were a mean 219 K from the published ones (42% of the absolute temperature; +162 K with its sign), or 120 K (23%; +40 K) if their carbon can become graphite, against 85 K for guessing their median. Many of the published ones are only upper bounds, and one is disputed. On the old cases, which are no test of the changes, it grew the metal in 19 of the 24 that did (RPBE in 4, and rev-vdW-DF2 in 2 if every adsorbate crowds every other), and wrongly in 3 of the 11 that didn't. It was off by 78 K (16%; +58 K) in 18 lowest reported temperatures of growth, against 47 K for guessing, and by 267 K (50%; +255 K) in 8 of decomposition, or 126 K (24%; +37 K) with graphite, against 86 K. Temperatures outside 50 to 650 °C count as those ends, and without graphite 9 of the 15 precursors didn't decompose below 650 °C. Most of the processes that grew the metal burn the ligands of Ru, Rh or Ir, and none confirms the model's growth from a chloride, or of a silicide or an aluminide.", "Against the tabulated enthalpies of 26 whole reactions of 12 precursors (halides, carbonyls and RuO₄), for each molecule of precursor, the mean absolute error was 1.57 eV (47% of the mean size) in rev-vdW-DF2, 1.59 (47%) in r²SCAN+rVV10, 1.94 (57%) in optB88-vdW and 1.76 (52%) in RPBE. Every one was too far uphill in every method, so the methods' spread doesn't show this error. VASP repeated three of them in all but RPBE, and was a further 0.05 to 0.36 eV uphill (2% to 13% of the error). In rev-vdW-DF2, 93 differences between them of over 0.3 eV (5.1 on average) were 15% off, and 95% had the right sign. So rev-vdW-DF2 missed our pass mark (0.5 eV and 15%). For 3 that burn two precursors' ligands, the mean absolute error was 5.53 eV (8.9% of the mean size) in rev-vdW-DF2, 4.46 (7.1%) in r²SCAN+rVV10, 5.67 (9.1%) in optB88-vdW and 4.88 (7.8%) in RPBE. So rev-vdW-DF2 missed our pass mark (the same).", "Against 15 barriers of small molecules on Ru, Rh, Ir and NiAl, derived from measurements (three are those of functionals that match molecular beams, one of them RPBE), the mean absolute error was 0.41 eV (46% of the mean size) in rev-vdW-DF2, 0.50 (55%) in r²SCAN+rVV10, 0.35 (39%) in optB88-vdW and 0.16 (18%) in RPBE. On average rev-vdW-DF2 put the 7 from the gas 0.56 eV (77%) too low, the 5 splittings on the surface 0.29 eV (31%) too low and the 3 recombinations 0.28 eV (22%) too high. In rev-vdW-DF2, 29 differences between them of over 0.2 eV (0.87 on average) were 58% off, and 86% had the right sign. So rev-vdW-DF2 missed our pass mark (0.2 eV and 25%, with differences under 50% off and 85% right in sign). RPBE met it. Trends between faces are barely tested. No measured case had a halogen, a precursor or a large ligand, or was on Mo or a silicide.", "Against 9 binding energies of H, O and small molecules on Ru, Rh and Ir, derived from measurements, the mean absolute error was 0.33 eV (29% of the mean size) in rev-vdW-DF2, 0.49 (43%) in r²SCAN+rVV10, 0.33 (29%) in optB88-vdW and 0.29 (25%) in RPBE. In rev-vdW-DF2, all of them were too strong. RPBE's error is mostly that of NH₃ and two alkanes, which it binds too weakly or not at all. In rev-vdW-DF2, 7 differences between them of over 0.2 eV (0.61 on average) were 25% off, and 100% had the right sign. So rev-vdW-DF2 missed our pass mark (0.2 eV and 25%, with differences under 50% off and 85% right in sign). Trends between faces are barely tested. No measured case had a halogen, a precursor or a large ligand, or was on Mo or a compound."], "this_network": {"fragments": 109, "steps": {"with a saddle": 138, "with no saddle on their lowest proposed path": 9, "with an estimated top": 10, "dropped, since a fragment of theirs falls apart by itself": 2, "left out for want of a value": 4}, "layers": 17, "left_out": ["AlH2(N(CH3)3)* → AlH2* + N(CH3)3*", "MoCp2Cl* + AlH3Cl* → MoHCp2Cl* + AlH2Cl*", "MoHCp2Cl* + H* → MoCp2Cl* + H2*", "MoCl* + H* → Mo* + HCl*"]}, "how_steps_are_given": "Each functional's list is the reaction energy and the barrier (electronic, in eV), and log10 of the rate constant per second at 200, 300 and 400 °C. All are for the bare face, and count from reactants that lie apart, so crowding changes them. A rate is the constant times each reactant's coverage, and a landing's is for one site at its dose's pressure. The bonds and the prefactor are rev-vdW-DF2's, and the prefactor goes with the electronic barrier at 300 °C. The lists of fastest steps rank only scissions, chosen transfers and desorption, and not additions or most other reverse steps, which may be faster.", "cycle": {"simulation": "rev-vdW-DF2's at 400 °C", "outcome": "the cycles deposit an excess of the co-reactant's metal, with solid AlN favoured; the co-reactant by itself, from the clean face, goes on depositing its own metal", "route": "A closed route for one unit of film, which doesn't run at any useful rate. It's pieced together from the commonest steps in any of that simulation's cycles, with a preference for taking up a co-reactant and for ordinary by-products.", "net": {"reaction": "MoCp2Cl2(g) + 2 AlH3(N(CH3)3)(g) → Mo(s) + 2 AlCl(g) + 2 N(CH3)3(g) + 5/2 CH2CHCCH(g) + 3 H2(g)", "electronic energy, and free energy at 200, 300 and 400 °C with each gas at 1 bar, in eV": {"rev-vdW-DF2": [7.27, 1.81, 0.77, -0.27], "r²SCAN+rVV10": [8.51, 3.05, 2.01, 0.97], "optB88-vdW": [7.23, 1.76, 0.72, -0.32], "RPBE": [5.51, 0.04, -1.0, -2.04]}, "agreement": "The functionals disagree on the sign at 300 °C, where they differ by up to 3.01 eV, or 268% of its mean size.", "by_other_methods": {"about": "Enthalpy at 298 K, partly from measurement. The gases and the solid's free atoms are in each method, in Gaussians, with rev-vdW-DF2's vibrations. The atoms condense by their elements' measured enthalpies of sublimation (CRC Handbook, 2000), and a compound forms from its elements in rev-vdW-DF2. It has no spin–orbit coupling, whose lowering of a heavy atom would put deposition further downhill. No rate or simulation uses it. Against the tabulated enthalpies of 12 reductions of gaseous halides and oxides by H₂, the mean absolute error was 0.46 eV (20% of the mean size) in ωB97M-V, 0.55 (23%) in ωB97M(2) and 0.35 (15%) in CCSD(T). So ωB97M-V missed our pass mark (0.5 eV and 15%). On the 26 reactions by which the slabs' methods were checked, the mean absolute error was 0.72 eV (21% of the mean size) in ωB97M-V, 0.85 (25%) in ωB97M(2) and 0.32 (9.4%) in CCSD(T). On the 3 that burn ligands, the mean absolute error was 1.68 eV (2.7% of the mean size) in ωB97M-V, 1.68 (2.7%) in ωB97M(2) and 0.32 (2.1%) in CCSD(T) (on the 1 that gave a value). No scored case had Rh or Ir.", "enthalpy_at_25_°C_eV": {"CCSD(T)": 6.66, "ωB97M-V": 6.39, "ωB97M(2)": 7.18}}}, "doses": [{"dose": "MoCp2Cl2", "sum": "MoCp2Cl2(g) → Mo(s) + 2 CCHCHCC* + 3 H2(g) + 2 Cl*", "steps": [{"step": "MoCp2Cl2(g) → MoCp2Cl2*", "rev-vdW-DF2": [-3.28, 0.0, 3.7, 3.6, 3.6], "r²SCAN+rVV10": [-3.61, 0.0, 3.7, 3.6, 3.6], "optB88-vdW": [-3.09, 0.0, 3.7, 3.6, 3.6], "RPBE": [-0.93, 0.0, 3.7, 3.6, 3.6]}, {"step": "MoCp2Cl2* → MoCp2* + 2 Cl*, with no saddle by assumption", "note": "Many starts of MoCp2Cl2* fell apart as they relaxed on the learned potential PET-MAD, so the simulation lets it split and rejoin with no saddle, beside any path that has one. DFT didn't test that.", "reaction_energy_eV": {"rev-vdW-DF2": -3.55, "r²SCAN+rVV10": -3.77, "optB88-vdW": -3.45, "RPBE": -3.28}}, {"step": "MoCp2* → Mo(Cp)* + (Cp)*", "rev-vdW-DF2": [-0.1, 0.43, 8.1, 9.0, 9.7], "r²SCAN+rVV10": [-0.09, 0.48, 7.5, 8.6, 9.3], "optB88-vdW": [-0.06, 0.29, 9.6, 10.3, 10.8], "RPBE": [0.15, 0.16, 11.0, 11.4, 11.8], "bonds_at_the_saddle": "Mo–C 3.42 Å", "log10_prefactor": 12.8}, {"step": "Mo(Cp)* → Mo* + (Cp)*", "rev-vdW-DF2": [-0.03, 0.15, 11.0, 11.3, 11.5], "r²SCAN+rVV10": [-0.05, 0.18, 10.7, 11.1, 11.3], "optB88-vdW": [-0.07, 0.11, 11.4, 11.7, 11.9], "RPBE": [-0.12, 0.11, 11.4, 11.6, 11.8], "bonds_at_the_saddle": "Mo–C 3.27 Å", "log10_prefactor": 12.6}, {"step": "(Cp)* → cyclo[CCHCHCHCH]* + H*", "times": "2", "rev-vdW-DF2": [-0.31, 0.75, 6.2, 7.3, 8.2], "r²SCAN+rVV10": [-0.41, 0.75, 6.2, 7.4, 8.2], "optB88-vdW": [-0.29, 0.8, 5.7, 6.9, 7.8], "RPBE": [-0.27, 0.78, 5.9, 7.1, 8.0], "bonds_at_the_saddle": "C–H 1.51 Å", "log10_prefactor": 14.0}, {"step": "cyclo[CCHCHCHCH]* → cyclo[CCCHCHCH]* + H*", "times": "2", "rev-vdW-DF2": [-0.54, 0.57, 8.4, 9.3, 9.9], "r²SCAN+rVV10": [-0.61, 0.59, 8.2, 9.1, 9.7], "optB88-vdW": [-0.5, 0.62, 7.9, 8.8, 9.5], "RPBE": [-0.5, 0.6, 8.1, 9.0, 9.6], "bonds_at_the_saddle": "C–H 1.61 Å", "log10_prefactor": 14.3}, {"step": "cyclo[CCCHCHCH]* → CCHCHCHC*", "times": "2", "rev-vdW-DF2": [-0.43, 0.83, 5.1, 6.5, 7.5], "r²SCAN+rVV10": [-0.46, 0.81, 5.3, 6.7, 7.7], "optB88-vdW": [-0.48, 0.84, 4.9, 6.3, 7.4], "RPBE": [-0.44, 0.86, 4.7, 6.2, 7.2], "bonds_at_the_saddle": "C–C 1.97 Å", "log10_prefactor": 13.8}, {"step": "CCHCHCHC* → CCHCHCC* + H*", "times": "2", "rev-vdW-DF2": [-0.39, 0.6, 7.7, 8.6, 9.3], "r²SCAN+rVV10": [-0.49, 0.59, 7.8, 8.7, 9.3], "optB88-vdW": [-0.32, 0.69, 6.7, 7.8, 8.6], "RPBE": [-0.3, 0.72, 6.5, 7.6, 8.4], "bonds_at_the_saddle": "C–H 1.45 Å", "log10_prefactor": 13.9}, {"step": "2 H* → H2*, with no saddle by assumption", "times": "3", "note": "Many starts of H2* fell apart as they relaxed on the learned potential PET-MAD, so the simulation lets it split and rejoin with no saddle, beside any path that has one. DFT didn't test that.", "reaction_energy_eV": {"rev-vdW-DF2": 1.01, "r²SCAN+rVV10": 1.13, "optB88-vdW": 0.99, "RPBE": 0.95}}, {"step": "H2* → H2(g)", "times": "3", "rev-vdW-DF2": [0.4, 0.4, 10.5, 11.1, 11.6], "r²SCAN+rVV10": [0.49, 0.49, 9.5, 10.3, 10.9], "optB88-vdW": [0.35, 0.35, 11.0, 11.6, 11.9], "RPBE": [0.21, 0.21, 12.6, 12.8, 13.0], "log10_prefactor": 14.7}, {"step": "Mo* → Mo(s)", "reaction_energy_eV": {"rev-vdW-DF2": -1.12, "r²SCAN+rVV10": -1.18, "optB88-vdW": -1.03, "RPBE": -0.99}}]}, {"dose": "AlH3(N(CH3)3)", "sum": "2 AlH3(N(CH3)3)(g) + 2 CCHCHCC* + 2 Cl* → 2 AlCl(g) + 2 N(CH3)3(g) + 5/2 CH2CHCCH(g)", "steps": [{"step": "AlH3(N(CH3)3)(g) → AlH3(N(CH3)3)*", "times": "2", "rev-vdW-DF2": [-3.54, 0.0, 4.9, 4.9, 4.9], "r²SCAN+rVV10": [-3.95, 0.0, 4.9, 4.9, 4.9], "optB88-vdW": [-3.43, 0.0, 4.9, 4.9, 4.9], "RPBE": [-2.6, 0.0, 4.9, 4.9, 4.9]}, {"step": "AlH3(N(CH3)3)* → AlH2(N(CH3)3)* + H*, with no saddle by assumption", "times": "2", "note": "Many starts of AlH3(N(CH3)3)* fell apart as they relaxed on the learned potential PET-MAD, so the simulation lets it split and rejoin with no saddle, beside any path that has one. DFT didn't test that.", "reaction_energy_eV": {"rev-vdW-DF2": -0.13, "r²SCAN+rVV10": -0.16, "optB88-vdW": -0.1, "RPBE": -0.16}}, {"step": "AlH2(N(CH3)3)* → AlH(N(CH3)3)* + H*", "times": "2", "note": "Its lowest proposed path had no saddle. Any further barrier is the height of a pose on that path over the lowest one. In DFT further bonds parted beyond its top.", "rev-vdW-DF2": [-0.19, 0.02, 12.8, 12.8, 12.7], "r²SCAN+rVV10": [-0.22, 0.0, 13.0, 13.0, 13.0], "optB88-vdW": [-0.16, 0.06, 12.3, 12.4, 12.4], "RPBE": [-0.2, 0.06, 12.3, 12.4, 12.4], "log10_prefactor": 12.9}, {"step": "AlH(N(CH3)3)* → Al(N(CH3)3)* + H*", "times": "2", "rev-vdW-DF2": [-0.2, 0.04, 12.9, 12.9, 12.9], "r²SCAN+rVV10": [-0.23, 0.03, 13.0, 13.0, 13.0], "optB88-vdW": [-0.18, 0.05, 12.7, 12.8, 12.8], "RPBE": [-0.21, 0.05, 12.7, 12.8, 12.8], "bonds_at_the_saddle": "Al–H 1.93 Å", "log10_prefactor": 13.3}, {"step": "Al(N(CH3)3)* → Al* + N(CH3)3*", "times": "2", "rev-vdW-DF2": [0.26, 0.94, 3.7, 5.3, 6.5], "r²SCAN+rVV10": [0.34, 1.09, 2.0, 4.0, 5.3], "optB88-vdW": [0.24, 0.91, 4.0, 5.6, 6.7], "RPBE": [0.74, 1.05, 2.5, 4.4, 5.7], "bonds_at_the_saddle": "Al–N 3.19 Å", "log10_prefactor": 13.6}, {"step": "N(CH3)3* → N(CH3)3(g)", "times": "2", "rev-vdW-DF2": [1.18, 1.18, 4.9, 6.9, 8.2], "r²SCAN+rVV10": [1.34, 1.34, 3.1, 5.4, 7.0], "optB88-vdW": [1.24, 1.24, 4.2, 6.3, 7.8], "RPBE": [0.13, 0.13, 13.0, 13.1, 13.1], "log10_prefactor": 17.2}, {"step": "CCHCHCC* → CHCC* + CHC*", "times": "2", "rev-vdW-DF2": [-0.28, 1.07, 2.7, 4.6, 5.9], "r²SCAN+rVV10": [-0.41, 1.03, 3.1, 4.9, 6.1], "optB88-vdW": [-0.2, 1.16, 1.7, 3.7, 5.1], "RPBE": [-0.21, 1.17, 1.6, 3.6, 5.1], "bonds_at_the_saddle": "C–C 1.90 Å", "log10_prefactor": 13.9}, {"step": "CHCC* → C2* + CH*", "times": "2", "rev-vdW-DF2": [-0.85, 0.48, 8.3, 9.1, 9.8], "r²SCAN+rVV10": [-0.97, 0.49, 8.2, 9.1, 9.7], "optB88-vdW": [-0.89, 0.47, 8.4, 9.2, 9.8], "RPBE": [-0.89, 0.48, 8.3, 9.2, 9.8], "bonds_at_the_saddle": "C–C 1.95 Å", "log10_prefactor": 13.4}, {"step": "C2* + H* → CHC*", "times": "2", "rev-vdW-DF2": [0.15, 1.15, 1.3, 3.4, 4.9], "r²SCAN+rVV10": [0.21, 1.24, 0.4, 2.6, 4.2], "optB88-vdW": [0.14, 1.19, 0.9, 3.0, 4.6], "RPBE": [0.1, 1.15, 1.3, 3.4, 4.9], "bonds_at_the_saddle": "C–H 1.39 Å", "log10_prefactor": 13.5}, {"step": "CHC* + H* → C2H2*", "times": "3/2", "rev-vdW-DF2": [0.03, 1.1, 2.0, 4.1, 5.5], "r²SCAN+rVV10": [0.08, 1.2, 1.0, 3.2, 4.8], "optB88-vdW": [0.01, 1.11, 1.9, 4.0, 5.4], "RPBE": [-0.01, 1.1, 2.0, 4.1, 5.5], "bonds_at_the_saddle": "C–H 1.69 Å", "log10_prefactor": 13.8}, {"step": "Al* + Cl* → AlCl*", "times": "2", "rev-vdW-DF2": [0.35, 0.62, 6.5, 7.6, 8.4], "r²SCAN+rVV10": [0.35, 0.69, 5.7, 7.0, 7.9], "optB88-vdW": [0.31, 0.6, 6.7, 7.8, 8.6], "RPBE": [-0.07, 0.52, 7.5, 8.5, 9.2], "bonds_at_the_saddle": "Al–Cl 2.33 Å", "log10_prefactor": 13.1}, {"step": "AlCl* → AlCl(g)", "times": "2", "rev-vdW-DF2": [2.71, 2.71, -12.5, -7.7, -4.3], "r²SCAN+rVV10": [3.19, 3.19, -17.7, -11.9, -7.9], "optB88-vdW": [2.66, 2.66, -12.0, -7.2, -3.9], "RPBE": [2.4, 2.4, -9.2, -4.9, -1.9], "log10_prefactor": 16.1}, {"step": "2 CH* → C2H2*", "rev-vdW-DF2": [0.02, 1.09, 0.9, 3.0, 4.4], "r²SCAN+rVV10": [0.13, 1.2, -0.2, 2.1, 3.7], "optB88-vdW": [0.04, 1.1, 0.8, 2.9, 4.4], "RPBE": [0.05, 1.12, 0.7, 2.8, 4.3], "bonds_at_the_saddle": "C–C 2.02 Å", "log10_prefactor": 12.6}, {"step": "C2H2* + CHC* → CHCHCCH*", "times": "5/2", "rev-vdW-DF2": [0.95, 1.36, -1.6, 1.0, 2.7], "r²SCAN+rVV10": [1.09, 1.49, -2.9, -0.2, 1.8], "optB88-vdW": [0.95, 1.41, -2.1, 0.6, 2.4], "RPBE": [0.97, 1.42, -2.3, 0.4, 2.3], "bonds_at_the_saddle": "C–C 1.85 Å", "log10_prefactor": 12.9}, {"step": "CHCHCCH* + H* → CH2CHCCH*", "times": "5/2", "rev-vdW-DF2": [0.33, 0.84, 4.4, 6.0, 7.1], "r²SCAN+rVV10": [0.38, 0.91, 3.6, 5.3, 6.5], "optB88-vdW": [0.33, 0.87, 4.1, 5.7, 6.8], "RPBE": [0.28, 0.83, 4.5, 6.0, 7.1], "bonds_at_the_saddle": "C–H 1.61 Å", "log10_prefactor": 13.3}, {"step": "CH2CHCCH* → CH2CHCCH(g)", "times": "5/2", "rev-vdW-DF2": [4.9, 4.9, -33.1, -23.9, -17.5], "r²SCAN+rVV10": [5.35, 5.35, -37.8, -27.9, -20.9], "optB88-vdW": [4.64, 4.64, -30.2, -21.5, -15.5], "RPBE": [3.61, 3.61, -19.2, -12.5, -7.8], "log10_prefactor": 19.2}]}]}, "competing_reactions": {"fastest_steps_of_each_reactant_and_ligand": {"MoCp2Cl2*": [{"step": "MoCp2Cl2* → Mo(cyclo[CCHCHCHCH])CpCl2* + H*", "note": "In DFT further bonds parted beyond its top.", "rev-vdW-DF2": [-3.82, 0.02, 13.0, 13.1, 13.1], "r²SCAN+rVV10": [-4.05, 0.02, 13.0, 13.1, 13.1], "optB88-vdW": [-3.72, 0.03, 13.0, 13.0, 13.0], "RPBE": [-3.12, 0.03, 13.0, 13.0, 13.0], "bonds_at_the_saddle": "C–H 1.42 Å", "log10_prefactor": 13.2}, {"step": "MoCp2Cl2* → MoCp2* + 2 Cl*, with no saddle by assumption", "values": "as above"}, {"step": "MoCp2Cl2* + Al* → MoCp2Cl* + AlCl*", "note": "In DFT further bonds parted beyond its top.", "rev-vdW-DF2": [-2.93, 0.11, 12.3, 12.5, 12.7], "r²SCAN+rVV10": [-3.11, 0.2, 11.3, 11.7, 12.0], "optB88-vdW": [-2.79, 0.13, 12.1, 12.3, 12.5], "RPBE": [-2.62, 0.32, 10.0, 10.7, 11.1], "bonds_at_the_saddle": "Mo–Cl 2.54 Å, Cl–Al 3.38 Å", "log10_prefactor": 13.5}, {"step": "MoCp2Cl2* → MoCp2Cl2(g)", "rev-vdW-DF2": [3.28, 3.28, -18.5, -12.2, -7.8], "r²SCAN+rVV10": [3.61, 3.61, -22.1, -15.1, -10.3], "optB88-vdW": [3.09, 3.09, -16.6, -10.6, -6.4], "RPBE": [0.93, 0.93, 6.5, 8.5, 9.8], "log10_prefactor": 16.6}], "AlH3(N(CH3)3)*": [{"step": "AlH3(N(CH3)3)* → AlH2(N(CH3)3)* + H*", "rev-vdW-DF2": [-0.13, 0.08, 12.5, 12.6, 12.7], "r²SCAN+rVV10": [-0.16, 0.07, 12.6, 12.7, 12.7], "optB88-vdW": [-0.1, 0.1, 12.3, 12.4, 12.5], "RPBE": [-0.16, 0.08, 12.4, 12.5, 12.6], "bonds_at_the_saddle": "Al–H 1.90 Å", "log10_prefactor": 13.3}, {"step": "AlH3(N(CH3)3)* → AlH3* + N(CH3)3*", "rev-vdW-DF2": [0.57, 1.39, -1.0, 1.4, 3.1], "r²SCAN+rVV10": [0.66, 1.5, -2.2, 0.4, 2.3], "optB88-vdW": [0.53, 1.38, -0.9, 1.5, 3.2], "RPBE": [0.84, 1.48, -2.0, 0.6, 2.4], "bonds_at_the_saddle": "Al–N 3.16 Å", "log10_prefactor": 13.6}, {"step": "AlH3(N(CH3)3)* → AlH3(N(CH3)3)(g)", "rev-vdW-DF2": [3.54, 3.54, -19.6, -13.2, -8.7], "r²SCAN+rVV10": [3.95, 3.95, -24.0, -16.8, -11.8], "optB88-vdW": [3.43, 3.43, -18.3, -12.1, -7.8], "RPBE": [2.6, 2.6, -9.5, -4.9, -1.6], "log10_prefactor": 18.0}], "(Cp)*": [{"step": "(Cp)* → CHCHCHCHCH*", "rev-vdW-DF2": [-0.53, 0.63, 6.7, 7.8, 8.6], "r²SCAN+rVV10": [-0.61, 0.65, 6.6, 7.7, 8.5], "optB88-vdW": [-0.52, 0.66, 6.4, 7.6, 8.4], "RPBE": [-0.46, 0.69, 6.2, 7.4, 8.2], "bonds_at_the_saddle": "C–C 2.00 Å", "log10_prefactor": 13.4}, {"step": "(Cp)* → cyclo[CCHCHCHCH]* + H*", "values": "as above"}], "N(CH3)3*": [{"step": "N(CH3)3* → CH3N(CH2)CH3* + H*", "rev-vdW-DF2": [-0.74, 0.59, 7.9, 8.7, 9.3], "r²SCAN+rVV10": [-0.84, 0.62, 7.6, 8.4, 9.1], "optB88-vdW": [-0.63, 0.68, 6.9, 7.9, 8.6], "RPBE": [-0.49, 0.75, 6.2, 7.3, 8.1], "bonds_at_the_saddle": "C–H 1.49 Å", "log10_prefactor": 13.9}, {"step": "N(CH3)3* → N(CH3)3(g)", "values": "as above"}]}, "the_precursor_alone": {"about": "One dose and purge of the precursor on the clean face at 400 °C, in rev-vdW-DF2's simulation.", "gases_given_off_less_taken_up_per_nm2": {"H2(g)": 5.6, "MoCp2Cl2(g)": -1.1}, "left_on_each_nm2": {"C2*": 5.2, "Cl*": 2.2, "C*": 0.76}, "one_of_its_routes": "MoCp2Cl2(g) → Mo(s) + 5 H2(g) + 5 C2* + 2 Cl*", "steps": [{"step": "MoCp2Cl2(g) → MoCp2Cl2*", "values": "as above"}, {"step": "MoCp2Cl2* → MoCp2* + 2 Cl*, with no saddle by assumption", "values": "as above"}, {"step": "MoCp2* → Mo(Cp)* + (Cp)*", "values": "as above"}, {"step": "Mo(Cp)* → Mo* + (Cp)*", "values": "as above"}, {"step": "(Cp)* → CHCHCHCHCH*", "times": "2", "values": "as above"}, {"step": "CHCHCHCHCH* → CHCHCCHCH* + H*", "times": "2", "rev-vdW-DF2": [-0.44, 0.43, 10.5, 11.0, 11.4], "r²SCAN+rVV10": [-0.53, 0.4, 10.7, 11.2, 11.6], "optB88-vdW": [-0.42, 0.48, 9.9, 10.5, 11.0], "RPBE": [-0.38, 0.49, 9.8, 10.5, 10.9], "bonds_at_the_saddle": "C–H 1.54 Å", "log10_prefactor": 14.8}, {"step": "CHCHCCHCH* → CHCHCCH* + CH*", "times": "2", "rev-vdW-DF2": [-0.7, 0.56, 7.8, 8.7, 9.4], "r²SCAN+rVV10": [-0.83, 0.51, 8.3, 9.2, 9.8], "optB88-vdW": [-0.64, 0.67, 6.5, 7.7, 8.6], "RPBE": [-0.72, 0.61, 7.2, 8.2, 9.0], "bonds_at_the_saddle": "C–C 1.90 Å", "log10_prefactor": 13.6}, {"step": "CHCHCCH* → C2H2* + CHC*", "times": "2", "rev-vdW-DF2": [-0.95, 0.41, 8.9, 9.6, 10.1], "r²SCAN+rVV10": [-1.09, 0.4, 9.0, 9.7, 10.2], "optB88-vdW": [-0.95, 0.46, 8.4, 9.2, 9.8], "RPBE": [-0.97, 0.46, 8.4, 9.2, 9.8], "bonds_at_the_saddle": "C–C 1.85 Å", "log10_prefactor": 13.2}, {"step": "C2H2* → CHC* + H*", "times": "2", "rev-vdW-DF2": [-0.03, 1.07, 3.5, 5.3, 6.5], "r²SCAN+rVV10": [-0.08, 1.12, 3.0, 4.8, 6.1], "optB88-vdW": [-0.01, 1.1, 3.2, 5.0, 6.3], "RPBE": [0.01, 1.12, 3.0, 4.9, 6.2], "bonds_at_the_saddle": "C–H 1.69 Å", "log10_prefactor": 14.7}, {"step": "CHC* → C2* + H*", "times": "4", "rev-vdW-DF2": [-0.15, 1.0, 3.8, 5.5, 6.6], "r²SCAN+rVV10": [-0.21, 1.02, 3.6, 5.3, 6.5], "optB88-vdW": [-0.14, 1.05, 3.3, 5.1, 6.3], "RPBE": [-0.1, 1.05, 3.3, 5.0, 6.3], "bonds_at_the_saddle": "C–H 1.39 Å", "log10_prefactor": 14.3}, {"step": "CH* → C* + H*", "times": "2", "rev-vdW-DF2": [-0.01, 1.11, 2.3, 4.2, 5.5], "r²SCAN+rVV10": [-0.03, 1.18, 1.5, 3.5, 4.9], "optB88-vdW": [0.04, 1.17, 1.6, 3.6, 5.0], "RPBE": [0.16, 1.24, 0.9, 3.0, 4.5], "bonds_at_the_saddle": "C–H 1.53 Å", "log10_prefactor": 13.9}, {"step": "2 C* → C2*", "rev-vdW-DF2": [-0.13, 1.65, -4.3, -1.3, 0.9], "r²SCAN+rVV10": [-0.1, 1.72, -5.0, -1.9, 0.4], "optB88-vdW": [-0.21, 1.57, -3.5, -0.6, 1.4], "RPBE": [-0.35, 1.39, -1.5, 1.1, 2.8], "bonds_at_the_saddle": "C–C 2.06 Å", "log10_prefactor": 13.2}, {"step": "2 H* → H2*, with no saddle by assumption", "times": "5", "values": "as above"}, {"step": "H2* → H2(g)", "times": "5", "values": "as above"}, {"step": "Mo* → Mo(s)", "values": "as above"}]}, "by_thermodynamics": {"about": "Each reactant's most favourable overall reaction by itself or with the film, whatever its rate, among the calculated solids and this network's gases, by rev-vdW-DF2's free energy at 300 °C.", "MoCp2Cl2": {"reaction": "20 Mo(s) + MoCp2Cl2(g) → MoCl2(s) + 10 Mo2C(s) + 5 H2(g)", "electronic energy, and free energy at 200, 300 and 400 °C with each gas at 1 bar, in eV": {"rev-vdW-DF2": [-7.6, -10.96, -11.37, -11.82], "r²SCAN+rVV10": [-6.67, -10.02, -10.44, -10.88], "optB88-vdW": [-7.22, -10.58, -10.99, -11.44], "RPBE": [-4.58, -7.94, -8.35, -8.8]}, "agreement": "The functionals agree on the sign at 300 °C, where they differ by up to 3.02 eV, or 29% of its mean size."}, "AlH3(N(CH3)3)": {"reaction": "6 Mo(s) + AlH3(N(CH3)3)(g) → 3 Mo2C(s) + AlN(s) + 6 H2(g)", "electronic energy, and free energy at 200, 300 and 400 °C with each gas at 1 bar, in eV": {"rev-vdW-DF2": [-3.46, -7.13, -7.68, -8.24], "r²SCAN+rVV10": [-3.14, -6.81, -7.36, -7.92], "optB88-vdW": [-3.39, -7.07, -7.61, -8.17], "RPBE": [-2.32, -6.0, -6.54, -7.11]}, "agreement": "The functionals agree on the sign at 300 °C, where they differ by up to 1.14 eV, or 16% of its mean size."}}, "decomposition_in_the_gas": {"method": "Single points in Gaussian bases in our DFT code, on PBE0-D3(BJ) structures, for the single steps that a search with the learned potential OrbMol-v2 found likeliest. Saddles have transition-state theory's rates, and bonds that break without one a ceiling, from rejoining at every collision. The rates are for 10 Pa of the vapour in 100 Pa of N2, and are forward ones alone, so less is lost where the products rejoin. Surfaces, chains and routes of several steps aren't counted, and can be far faster. Against 5 measured rates of silanes' and aluminium alkyls' eliminations at high pressure, the rates were off by a mean factor of 18.1 in ωB97M-V, 19.8 in PBE0-D3(BJ) and 86.0 in r²SCAN-D4. As free-energy barriers, in ωB97M-V, 8 differences between them of over 0.2 eV (0.68 on average) were 29% off, and 100% had the right sign. So ωB97M-V missed our pass mark (tenfold, with differences under 50% off and 85% right in sign). No transition metal's rate was checked, nor the slowing at low pressure. These rates aren't in the simulation.", "MoCp2Cl2": {"fastest_at_400_°C": "MoCp2Cl2 → MoCpCl2 + Cp", "doubts": ["Some of these results are doubtful; see the notes after them."], "log10 of a ceiling on the calculated channels' forward rate per second at 200, 300 and 400 °C": {"ωB97M-V": [-5.4, -0.6, 2.7], "PBE0-D3(BJ)": [-4.4, 0.2, 3.4], "r²SCAN-D4": [-3.2, 1.2, 4.1], "ωB97M(2)": [-11.5, -5.7, -1.6], "CCSD(T)": [-9.3, -3.8, 0.0]}, "notes_on_the_results": {"doubts": ["The fastest channel, MoCp2Cl2 → MoCpCl2 + Cp, needs a change of spin, so its real rate may be lower by many powers of ten.", "ωB97M-V's energy of MoCp2Cl2 → MoCpCl2 + Cp is 35 kJ/mol below CCSD(T)'s 307 (both electronic), so the main value is unsure.", "The energy of MoCp2Cl2 → MoCpCl2 + Cp by ωB97M(2) lies 56 kJ/mol outside the other functionals' 252 to 272 (all electronic). Either side may be wrong."]}}, "AlH3(N(CH3)3)": {"fastest_at_400_°C": "AlH3(N(CH3)3) → AlH3 + N(CH3)3", "log10 of a ceiling on the calculated channels' forward rate per second at 200, 300 and 400 °C": {"ωB97M-V": [2.3, 4.2, 5.3], "PBE0-D3(BJ)": [2.3, 4.2, 5.3], "r²SCAN-D4": [2.0, 4.1, 5.2], "ωB97M(2)": [2.2, 4.2, 5.3], "CCSD(T)": [2.1, 4.1, 5.3]}}}}, "simulated_growth": {"about": "Simulated every 25 °C. Growth is the metal's atoms a nm² in the last cycle, and counts from 0.15. It's unlimited, as in chemical vapour deposition, if it's over 30 or if a dose of the precursor by itself still deposits over a quarter as much after 200 to 1,900 s of it, on the shared steps, which lack any traps or routes that this cycle's add. That deposit may then still be changing, by tenfold or more. What one reactant deposits otherwise is named at about that share, and etching is a net loss of the metal. Such rates assume an endless supply of gas. Self-limited growth needn't be saturated, since the cycle may clear the residues that stop a reactant by itself. A window is where growth is self-limited, the metal's share of the deposit is within 9 at.% of the film's, the precursor doesn't go on depositing with its residues, and no foreign solid is named. One is named only if it's favoured at the end of every dose (in unlimited growth, of the precursor's), among the elements and the incomplete set of compounds, nearly all binary, that were calculated. The face also has to hold over one atom a nm² of each of its foreign elements, even if only in whole ligands, so a solid may be favoured within a window too. Of several, the one that gains most for each of its atoms is named, though another may be more stable. All four functionals put every checked deposition from a halide, a carbonyl or RuO4 too far uphill, by about half of its enthalpy's mean size, so a lack of growth, or etching, may be false even where they agree.", "doubt": "As the precursor lands, a ligand already lets go of much of its hold on the metal, so its binding includes that, and its first barriers aren't those of the whole molecule. Whether a search finds such a form is partly chance, and can make similar precursors' binding differ by over 2 eV. The precursor's carbon has no sink in the model's main runs, so any that stays shuts the face, and limits the growth by assumption. A lack of deposition by the precursor alone, or a window's upper end, is therefore no sign that it's stable. In the other limit, if its carbon can also become graphite with no barrier, which may be too easy, the precursor alone first goes on depositing at 400 °C in rev-vdW-DF2. Only bare C atoms and chains become graphite, so any other fragments can jam the face, and delay that by over 100 K.", "rev-vdW-DF2": {"outcomes": {"50 to 125 °C": "the cycles deposit an excess of the co-reactant's metal, with solid C favoured; the co-reactant by itself, from the clean face, goes on depositing its own metal", "150 to 425 °C": "the cycles deposit an excess of the co-reactant's metal, with solid AlN favoured; the co-reactant by itself, from the clean face, goes on depositing its own metal", "450 to 650 °C": "the cycles deposit an excess of the co-reactant's metal, with solid C favoured; the co-reactant by itself, from the clean face, goes on depositing its own metal"}, "°C": [100, 150, 200, 250, 300, 350, 400], "Mo in a cycle": [0, 0, 0, 0, 0, 0, 0], "Al in a cycle": [230, 9300, 150000, 1200000, 5900000, 11000000, 11000000], "Mo from the precursor alone, with no sink for its carbon": [0, 0, 0, 0, 0, 0, 0], "Mo from the precursor alone, if its residues can form solids, and its carbon graphite, with no barrier": [0, 0.0066, 0.015, 0, 0.0098, 0.058, 0.26], "atoms from AlH3(N(CH3)3) alone, in one dose after a long exposure of the clean face": [260, 8800, 86000, 590000, 3200000, 11000000, 11000000], "still_changing_in_the_last_cycle": "325 °C", "C left in broken ligands by its first dose": [11, 12, 12, 12, 12, 11, 11]}, "r²SCAN+rVV10": {"outcomes": {"50 °C": "no growth of Mo, with solid C favoured", "75 °C": "no growth of Mo, with solid C favoured; the co-reactant by itself, from the clean face, goes on depositing its own metal", "100 to 175 °C": "the cycles deposit an excess of the co-reactant's metal, with solid C favoured; the co-reactant by itself, from the clean face, goes on depositing its own metal", "200 to 575 °C": "the cycles deposit an excess of the co-reactant's metal, with solid AlN favoured; the co-reactant by itself, from the clean face, goes on depositing its own metal", "600 to 650 °C": "the cycles deposit an excess of the co-reactant's metal, with solid C favoured; the co-reactant by itself, from the clean face, goes on depositing its own metal"}, "°C": [100, 150, 200, 250, 300, 350, 400], "Mo in a cycle": [0, 0, 0, 0, 0, 0, 0], "Al in a cycle": [2.7, 120, 3200, 39000, 300000, 1600000, 6600000], "Mo from the precursor alone, with no sink for its carbon": [0, 0, 0, 0, 0, 0, 0], "Mo from the precursor alone, if its residues can form solids, and its carbon graphite, with no barrier": [0.015, 0, 0.018, 0.13, 2.2, 16, 49], "atoms from AlH3(N(CH3)3) alone, in one dose after a long exposure of the clean face": [2.7, 120, 2600, 23000, 150000, 890000, 6600000], "C left in broken ligands by its first dose": [12, 12, 12, 12, 12, 12, 11], "at_75_°C_where_the_cycles_give_no_growth": {"left_on_each_nm2": {"Al*": 14, "H*": 14, "Al(N(CH3)3)*": 2.8, "C2*": 2.6}}}, "optB88-vdW": {"outcomes": {"50 to 100 °C": "the cycles deposit an excess of the co-reactant's metal, with solid C favoured; the co-reactant by itself, from the clean face, goes on depositing its own metal", "125 to 650 °C": "the cycles deposit an excess of the co-reactant's metal, with solid AlN favoured; the co-reactant by itself, from the clean face, goes on depositing its own metal"}, "°C": [100, 150, 200, 250, 300, 350, 400], "Mo in a cycle": [0, 0, 0, 0, 0, 0, 0], "Al in a cycle": [500, 18000, 290000, 2300000, 10000000, 11000000, 11000000], "Mo from the precursor alone, with no sink for its carbon": [0, 0, 0, 0, 0, 0, 0], "Mo from the precursor alone, if its residues can form solids, and its carbon graphite, with no barrier": [0.011, 0, 0.01, 0, 0.0076, 0.042, 0.18], "atoms from AlH3(N(CH3)3) alone, in one dose after a long exposure of the clean face": [600, 18000, 180000, 1100000, 6700000, 11000000, 11000000], "C left in broken ligands by its first dose": [11, 12, 12, 11, 11, 11, 11]}, "RPBE": {"outcomes": {"50 °C": "no growth of Mo, with solid C favoured; the co-reactant by itself, from the clean face, goes on depositing its own metal", "75 to 450 °C": "the cycles deposit an excess of the co-reactant's metal, with solid C favoured; the co-reactant by itself, from the clean face, goes on depositing its own metal", "475 to 500 °C": "the cycles deposit an excess of the co-reactant's metal, with solid Mo3Al8 favoured; the co-reactant by itself, from the clean face, goes on depositing its own metal", "525 to 650 °C": "the cycles deposit an excess of the co-reactant's metal, off the film's composition, with solid Mo3Al8 favoured; the co-reactant by itself, from the clean face, goes on depositing its own metal"}, "°C": [100, 150, 200, 250, 300, 350, 400], "Mo in a cycle": [0, 0, 0, 0, 0, 0, 0.021], "Al in a cycle": [15, 590, 11000, 110000, 770000, 4000000, 11000000], "Mo from the precursor alone, with no sink for its carbon": [0, 0, 0, 0, 0, 0, 0], "Mo from the precursor alone, if its residues can form solids, and its carbon graphite, with no barrier": [0, 0, 0, 0, 0, 0.0073, 0.057], "atoms from AlH3(N(CH3)3) alone, in one dose after a long exposure of the clean face": [15, 590, 10000, 80000, 610000, 4000000, 11000000], "C left in broken ligands by its first dose": [10, 9.9, 10, 9.6, 9.0, 9.0, 9.2], "at_50_°C_where_the_cycles_give_no_growth": {"left_on_each_nm2": {"Al*": 14, "H*": 7.6, "Al(N(CH3)3)*": 3.4, "C2*": 3.2}, "most_limiting_step": "Mo(cyclo[CCHCHCHCH])(Cp)* → Mo(Cp)* + cyclo[CCHCHCHCH]*, in the dose and purge of AlH3(N(CH3)3). Its barrier on the bare face is 0.70 eV. Made ten times faster both ways, it raises the growth a few cycles later from 4.2e-05 to 0.00041, the most of 16 tried that pile up no residue. Over the last 20 of 200 more cycles the mean growth is 0.00026 with that haste, and 3.9e-05 without."}}, "rev-vdW-DF2, if every adsorbate crowds every other": {"50 to 650 °C": "no growth of Mo, with solid C favoured"}, "rev-vdW-DF2, if a metal atom can join or leave the film with one halogen, as at a kink": {"50 to 125 °C": "the cycles deposit an excess of the co-reactant's metal, with solid C favoured; the co-reactant by itself, from the clean face, goes on depositing its own metal", "150 to 425 °C": "the cycles deposit an excess of the co-reactant's metal, with solid AlN favoured; the co-reactant by itself, from the clean face, goes on depositing its own metal", "450 to 650 °C": "the cycles deposit an excess of the co-reactant's metal, with solid C favoured; the co-reactant by itself, from the clean face, goes on depositing its own metal"}}, "one_simulated_cycle": {"about": "Cycle 100 of rev-vdW-DF2's simulation at 400 °C, on each nm². Only the largest amounts are given.", "doses": [{"dose": "MoCp2Cl2", "gases_given_off_less_taken_up": {"N(CH3)3(g)": 0.056}, "left_after_its_purge": {"Al*": 14, "C2*": 6.7, "Al(N(CH3)3)*": 2.2, "N*": 1.8, "C*": 0.85}}, {"dose": "AlH3(N(CH3)3)", "gases_given_off_less_taken_up": {"H2(g)": 16000000, "AlH3(N(CH3)3)(g)": -11000000, "N(CH3)3(g)": 11000000, "C2H2(g)": 0.0081}, "left_after_its_purge": {"Al*": 14, "C2*": 6.7, "Al(N(CH3)3)*": 2.3, "N*": 1.8, "C*": 0.85}}]}, "simulated_window_up_to_400_°C": {"rev-vdW-DF2": "none", "r²SCAN+rVV10": "none", "optB88-vdW": "none", "RPBE": "none", "agreement": "No functional has one.", "rev-vdW-DF2, if every adsorbate crowds every other": "none", "rev-vdW-DF2, if the steps whose tops weren't found have no barrier": "none", "rev-vdW-DF2, if a metal atom can join or leave the film with one halogen, as at a kink": "none"}}